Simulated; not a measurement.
{"formula": "SrAg2RuCl8", "space_group": "P-1", "property": "altermagnetism and spin splitting", "method": {"name": "r²SCAN+rVV10", "program": "dft", "known_error": "Its classing of a given order agreed with a second analysis for all 137 antiferromagnets in our tests, so it is as sure as the calculated order and structure."}, "notes": ["The remaining notes are on the crystal's structure and ground state.", "Without a U, the gap in r²SCAN+rVV10 of a compound with moments on an open d shell can be several times too narrow.", "r²SCAN+rVV10 can choose the wrong magnetic order, or give one to a crystal that really has none."], "caution": "The crystal's structure or ground state is in some doubt; see the notes after the results.", "values": {"is_altermagnet": false, "largest_spin_moment_within_a_sphere_μB": 1.15}, "structure": {"cell": {"a": 6.329, "b": 6.198, "c": 8.152, "alpha": 66.22, "beta": 87.2, "gamma": 78.38}, "sites": [["Ag", "2i", 0.4771, 0.2519, 0.2237], ["Sr", "1a", 0, 0, 0], ["Ru", "1b", 0, 0, 0.5], ["Cl", "2i", 0.0345, 0.2967, 0.209], ["Cl", "2i", 0.1407, 0.2185, 0.6314], ["Cl", "2i", 0.3432, 0.8015, 0.4831], ["Cl", "2i", 0.4336, 0.7272, 0.0902]], "relaxed_in": "r²SCAN+rVV10", "starting_structure": "a calculated one from the Alexandria database"}, "ground_state": {"method": "r²SCAN+rVV10", "program": "dft", "energy_above_hull_meV_per_atom": 51, "magnetic_order": "antiferromagnetic"}, "notes_on_the_results": {"notes": ["In the calculated order, spins are parallel out to 6.20 Å, and opposed in all of the Ru–Ru pairs at 6.33 Å and in all at 7.92 Å. The real crystal's pattern can be another.", "It isn't an altermagnet, since a translation takes one spin's atoms to the other's, which makes the two spins' bands the same at every k-point. None of the orders that were searched is one.", "The remaining notes are on the crystal's structure and ground state.", "The crystal's relaxation moved far from the starting structure.", "The ground state leaves out spin–orbit coupling, which is strong on Ru, and can change or remove the moments, and with them the order and any gap."]}}